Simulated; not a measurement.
{"formula": "SrMg2N2", "space_group": "P-3m1", "property": "lattice thermal conductivity", "of": {"temperature_K": 600}, "method": {"name": "the phonons' Boltzmann equation with three-phonon, four-phonon and isotope scattering, and wave-like tunnelling between branches, on forces from r²SCAN", "program": "The DFT code, phono3py 4.13 and FourPhonon 1.3, with our own scripts for the force constants", "known_error": "In our test of r²SCAN near 300 K on 44 crystals that are bonded in three dimensions, it lay typically 13% above single crystals' measured values and 50% above polycrystals', and one in ten was off by a factor of 2."}, "notes": ["The crystal is taken as perfectly ordered, and any mixing of its elements on one kind of site, as in a solid solution, would usually lower the conductivity, and greatly if their masses differ widely.", "The conductivity is a mean over directions, for the perfect lattice as it is at 0 K, whether or not that survives to this temperature.", "The force constants were fitted to the forces in 114 randomly displaced supercells, with Born charges found by perturbation theory with r²SCAN.", "The strongest bonds set the cubic forces' share, which says little of a loosely held atom.", "The carriers' medians are weighted by the heat that each mode carries, and that of the free path needn't be the product of the other two. These medians follow whichever modes still carry the heat, so more scattering can raise them.", "Branches are counted from the lowest at each wavevector.", "The phonons' mesh has 2,601 wavevectors, and a listed mode's share of the heat is that of all its equivalent wavevectors together. The modes nearest Γ also stand for the longer waves that the mesh misses, so their shares, and those of the lowest frequencies, depend on the mesh.", "Tunnelling between branches is in the conductivity, and is left out of the shares of the heat and of the medians.", "The grains' walls are taken to scatter every phonon. The values by axis within one grain have the bulk crystal's tunnelling.", "Wavevectors q are in the reciprocal axes of the conventional cell.", "The remaining notes are on the crystal's structure and ground state.", "The gap in r²SCAN is typically 20 to 30% too narrow, by our tests."], "values": {"conductivity_W_per_m_K": 5.1, "conductivity_by_axis_W_per_m_K": {"a": 5.7, "b": 5.7, "c": 3.7}, "isotopically_pure_conductivity_W_per_m_K": 5.1, "conductivity_in_100_nm_grains_W_per_m_K": 3.7, "conductivity_by_axis_within_one_100_nm_grain_W_per_m_K": {"a": 4.3, "b": 4.3, "c": 2.5}, "frequency_below_which_heat_is_carried_in_100_nm_grains_cm-1": {"50%": 113, "90%": 358}, "percent_of_heat_by_the_lowest_three_branches_in_100_nm_grains": 62, "lattice_thermal_diffusivity_mm2_per_s": 1.8, "isochoric_heat_capacity_MJ_per_m3_K": 2.73, "heat_carriers": {"median_free_path_nm": 17, "median_speed_km_per_s": 3.9, "median_lifetime_ps": 4.6, "percent_of_heat_capacity_that_carries_half_the_heat": 0.87}, "frequency_below_which_heat_is_carried_cm-1": {"50%": 87, "90%": 319}, "percent_of_heat_by_frequency_cm-1": {"0 to 50": 27, "50 to 100": 30, "100 to 150": 13, "150 to 200": 8, "200 to 250": 7, "250 to 300": 3, "300 to 350": 3, "350 to 400": 2, "400 to 450": 2, "over 450": 3}, "percent_of_heat_by_branch": {"1": 19, "2": 23, "3": 30, "4": 9, "5": 5, "6": 2, "7 to 15": 12}, "modes_that_carry_the_most_heat": [{"branch": 3, "at": "q = (1/17, 0, 0)", "equivalent_wavevectors": 6, "frequency_cm-1": 46, "speed_km_per_s": 7.2, "lifetime_ps": 30, "percent_of_heat": 8.1}, {"branch": 1, "at": "q = (1/17, 0, 0)", "equivalent_wavevectors": 6, "frequency_cm-1": 27, "speed_km_per_s": 4.3, "lifetime_ps": 53, "percent_of_heat": 5.1}, {"branch": 3, "at": "q = (0, 0, 1/9)", "equivalent_wavevectors": 2, "frequency_cm-1": 42, "speed_km_per_s": 7.1, "lifetime_ps": 37, "percent_of_heat": 3.2}, {"branch": 2, "at": "q = (1/17, 0, 1/9)", "equivalent_wavevectors": 6, "frequency_cm-1": 42, "speed_km_per_s": 4.7, "lifetime_ps": 26, "percent_of_heat": 2.5}, {"branch": 3, "at": "q = (0, 1/17, 1/9)", "equivalent_wavevectors": 6, "frequency_cm-1": 65, "speed_km_per_s": 7.2, "lifetime_ps": 10, "percent_of_heat": 2.4}, {"branch": 1, "at": "q = (1/17, 0, 1/9)", "equivalent_wavevectors": 6, "frequency_cm-1": 37, "speed_km_per_s": 4.3, "lifetime_ps": 27, "percent_of_heat": 2.2}, {"branch": 2, "at": "q = (1/17, 0, 0)", "equivalent_wavevectors": 6, "frequency_cm-1": 29, "speed_km_per_s": 4.7, "lifetime_ps": 17, "percent_of_heat": 1.9}, {"branch": 2, "at": "q = (0, 1/17, 1/9)", "equivalent_wavevectors": 6, "frequency_cm-1": 36, "speed_km_per_s": 4.1, "lifetime_ps": 24, "percent_of_heat": 1.8}], "heat_capacity_weighted_anharmonic_linewidth_percent_of_frequency": 3.8, "cubic_forces_at_classical_thermal_displacements_percent_of_harmonic": 21, "four_phonon_percent_of_heat_carrying_phonons_scattering": 11, "tunnelling_percent_of_conductivity": 6}, "structure": {"cell": {"a": 3.612, "c": 6.346}, "sites": [["Sr", "1a", 0, 0, 0], ["Mg", "2d", "1/3", "2/3", 0.3694], ["N", "2d", "1/3", "2/3", 0.7195]], "relaxed_in": "r²SCAN", "starting_structure": "a calculated one from the Materials Project"}, "ground_state": {"method": "r²SCAN", "program": "dft", "energy_above_hull_meV_per_atom": 0, "magnetic_order": "none"}, "notes_on_the_results": {"notes": ["The conductivity would be 13% higher without four-phonon scattering, and 1% lower in the relaxation-time approximation.", "Our own correction for the longest sound waves, which phono3py's mesh samples poorly, gives 12% of the conductivity.", "Tunnelling isn't calculated again for the mean values without four-phonon scattering, with one isotope of each element and in grains, but is held at 0.32 W/(m K).", "By the fitted force constants, the lowest optical mode at Γ is 138 cm⁻¹, moving the atoms mostly perpendicular to c, with 47% of its kinetic energy on Sr, 35% on Mg and 19% on N; and the lowest mode of the waves that double the cell, at A, is 90 cm⁻¹, moving the atoms mostly perpendicular to c, with 98% of its kinetic energy on Sr.", "A separate calculation of its harmonic spectrum, by frozen waves, found no imaginary mode at its own wavevectors."]}, "run_times": {"this_property": ["Drawing of randomly displaced supercells: 1 s on 4 vCPUs (AMD EPYC).", "r²SCAN single point, 118 runs: from 4 s (20 atoms, 8 k-points) to 19 s (30 atoms, 18 k-points) on 4 vCPUs (AMD EPYC), summing to 15 min.", "r²SCAN DFPT permittivity and Born charges with their ground state (5 atoms, 243 k-points, further k-points of its own for the field's response): 14 s on 4 vCPUs (AMD EPYC).", "phono3py and FourPhonon, phonon Boltzmann transport with three-phonon scattering and randomly sampled four-phonon processes, after a fit of force constants to given forces (5 atoms, 2,601 three-phonon q-points): 3.3 min on 16 vCPUs (AMD EPYC).", "Together these used 1.9 vCPU-hours."]}}